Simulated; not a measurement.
{"formula": "SrNb2F11", "space_group": "Ibam", "property": "electric field gradients and quadrupole couplings", "method": {"name": "r²SCAN", "program": "dft", "known_error": "In our tests on 74 crystals, none a known magnet or with a U, 83 quadrupole couplings lay typically 10% from the measured ones, but small ones can be far off, and in four salts with nearly degenerate d orbitals Fe's Mössbauer splittings were mostly 1.6 to 3 times too large."}, "notes": ["The gradients are for atoms at rest. Vzz is the tensor's principal value of largest size. A coupling is the size of eQVzz/h, for the isotope's tabulated quadrupole moment Q (Stone, IAEA, INDC(NDS)-0833, 2021). A site's number counts its element's sites in the structure's order.", "The gradients are those of the magnetic state, whose order, uneven filling of the orbitals or slight distortion can give a site a gradient or an asymmetry that the structure's symmetry forbids. Where it makes a site's atoms differ, the largest is given. An NQR line leaves out the hyperfine field of that order, which would split it.", "The remaining notes are on the crystal's structure and ground state.", "Without a U, r²SCAN can turn an insulating oxide or halide with moments into a metal.", "r²SCAN can give a metal moments that are too large, or that the real one lacks, and can choose the wrong order."], "caution": "Some of these results are doubtful; see the notes after them.", "values": {"sites": {"Sr": {"Vzz_1e21_V_per_m2": -1.72, "asymmetry": 0.42, "isotope": "87Sr", "quadrupole_coupling_size_MHz": 12.7, "highest_NQR_line_MHz": 2.09}, "Nb": {"Vzz_1e21_V_per_m2": -8.54, "asymmetry": 0.92, "Vzz_axis": "along c", "isotope": "93Nb", "quadrupole_coupling_size_MHz": 66.1, "highest_NQR_line_MHz": 10.2}, "F1": {"Vzz_1e21_V_per_m2": 14.1, "asymmetry": 0.32}, "F2": {"Vzz_1e21_V_per_m2": 14.1, "asymmetry": 0.06}, "F3": {"Vzz_1e21_V_per_m2": 7.56, "asymmetry": 0.66}, "F4": {"Vzz_1e21_V_per_m2": 7.56, "asymmetry": 0.4}}}, "structure": {"cell": {"a": 7.682, "b": 10.006, "c": 11.189}, "sites": [["Sr", "4a", 0, 0, 0.25], ["Nb", "8j", 0.1315, 0.3202, 0], ["F", "4d", 0.5, 0, 0], ["F", "8j", 0.135, 0.7166, 0], ["F", "16k", 0.0971, 0.1926, 0.1284], ["F", "16k", 0.2445, 0.0764, 0.3801]], "relaxed_in": "r²SCAN", "starting_structure": "a calculated one from the Alexandria database"}, "ground_state": {"method": "r²SCAN", "program": "dft", "energy_above_hull_meV_per_atom": 29, "magnetic_order": "ferromagnetic", "kind_of_order_is_decided_in_this_method": false}, "notes_on_the_results": {"notes": ["By Löwdin's projections, Nb's d orbitals hold 2.74 electrons, and dxy + dx²−y² − (dxz + dyz)/2 − dz² is −0.21, with z along the axis of Vzz. These counts move charge from anions to cations, so they compare only between sites with like neighbours, and to about 0.03 electron. A positive imbalance makes Vzz more positive, but uneven p orbitals, which aren't counted, often outweigh it.", "At Sr, F1, F2, F3 and F4, a coarser mesh of k-points may change the gradient by up to a quarter, or by 0.04 × 10²¹ V/m² where it is small.", "Where the asymmetry is near 1, Vzz's sign and axis say little.", "The remaining notes are on the crystal's structure and ground state.", "The magnetic order is undecided, since the lowest states are too close to rank with confidence."]}, "run_times": {"this_property": ["r²SCAN single point with electric field gradients, 2 runs (28 atoms, spin-polarised): 32 s (144 k-points) and 51 s (256 k-points) on 16 vCPUs (AMD EPYC).", "r²SCAN single point (28 atoms, 256 k-points, spin-polarised): 72 s on 16 vCPUs (AMD EPYC).", "Together these used 41 vCPU-minutes."]}}